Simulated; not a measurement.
{"series": "Guests put into the same voids of amorphous Ru₃₇Ta₃₇N₂₆, in which only the guest changes", "guest": "P", "host": "amorphous Ru₃₇Ta₃₇N₂₆", "what": "One extra P atom, put in turn into each cell's roomiest void and the roomiest that lies 4.5 Å or more from that, and the lowest way that was found out of the place in which it comes to rest. That can be the site of a host atom, which it has pushed away. These are single hops, often uphill or with neighbours moving too, and not a path across the film.", "method": "Plane-wave PAW DFT in our DFT code, in neutral cells at the host's own lattice, with a Gaussian smearing of 0.1 eV and no vibrational terms. r²SCAN relaxed the atoms to about 0.025 eV/Å, and ran climbing-image elastic bands to 0.06, at the one k-point (¼, ¼, ¼) and without the program's default test that a top has only one unstable direction. Its energies are single points with a search for lower electronic states, on a shifted 2×2×2 mesh, with a smooth cutoff centred on 510 eV, and are extrapolated to no smearing. PBEsol and RPBE have the same structures, scaled to the host's volume in that functional, with no relaxation or search of their own, so a very low barrier can come out negative. They start from r²SCAN's state, or for a foreign guest from V to Ni afresh, with a moment on it.", "search": "The learned potential PET-MAD-S 1.6 let the guest fall, up to six times, to any lower state that it found within 2 Å or behind a barrier under 0.3 eV. It then pulled it in up to 16 directions until it rested in a well 2 Å or more away, and relaxed up to six of those paths. r²SCAN ran up to four of the lowest. From r²SCAN's start, another learned potential then made bands to up to 32 points around the guest, and r²SCAN ran up to three of the lowest. Where r²SCAN met a lower start, both searches proposed again from there, for up to six rounds in all. r²SCAN's lowest band from the last start that moves the guest 1.8 Å or more is given, with any that ends in a well preferred.", "definitions": "The solution energy is the cell's with the guest, less the host's and that of an atom of the guest's element. Where the host relaxed to a lower state once the guest was taken out, that state is the reference (host_settled_by_eV). The barrier is the path's top over its start, and the top over the element is the sum of those two. Any settling of the glass along the path counts in its top and end. Where the guest's resting place includes the chief moves of a still lower state, which the same cell reached once a guest was taken out in another run, that one is the reference (host_settled_in_another_run_by_eV). An element's reference is its crystal, relaxed in each functional: black P, which swells by over 30% in RPBE. A rate is (kT/h) exp(−barrier/kT), with that prefactor assumed, for a guest that is already at the start. It ignores the hop back, and so is no rate of diffusion. Neighbours lie within 0.45 Å of the sum of the two covalent radii. Charges and volumes are Bader's, and are null where the program warned of unstable basins at or beside the guest, and for Be, whose charges proved erratic. Moments are Hirshfeld's, and in a host that is otherwise no magnet a small one on the cell alone may be an artefact. atoms_near lists those within 3.6 Å of the guest, by their x, y and z from it in Å. band is at the one k-point, and gives each image's distance of the guest from its start in Å, and its energy in eV. Of the other bands, an unfinished one was usually stopped as too high, so its top is no saddle, and one to no well ends under 0.05 eV below its top. band's_warnings are the program's own codes. estimated_change_at_a_relaxed_volume_eV comes from the pressures and the bulk modulus, and isn't included in any value.", "lab_check": "This missed its check. It rests on three loose measurements of Cu's activation energy, with a mark of 25% on average. The last probably includes the energy of solution, and our mean top over the element is 58% under it. We found no value that we could use for amorphous Ta–N, Ta–Si–N, Ti–Si–N, W–N or a carbide. In 32 scored cases in metallic glasses the same barrier was on average 53% off, and too low in all. So these single hops' barriers and rates shouldn't be taken for those of long-range diffusion. No solution energy was checked.", "known_errors": "Sites differ, so in nitrides and carbides a case's mean solution energy has a standard error of about 0.24 eV (34% of its typical size), and its mean barrier one of 0.23 eV (18%). In other hosts those are 0.16 eV (26%) and 0.18 eV (16%). A missed path leaves a barrier too high, and a missed site leaves a solution energy too high and usually its barrier too low. A settling of the glass that no run exposed counts as binding, and leaves a solution energy too low. The later rounds of the search lowered the first round's top by over 0.1 eV in 161 of 791 voids. In 5% of hops the motion across the top is chiefly the host's, so the barrier of the guest's own step may differ. In 15 cases, a search twice as hard from another seed moved 90 solution energies by a mean of 0.24 eV (31% of their mean size): 22 down and 14 up by over 0.1 eV, and at worst by 2.0. It moved 88 barriers by a mean of 0.29 eV (22% of their mean size): 22 down and 24 up by over 0.1 eV, and at worst by 2.5. It moved those 15 cases' mean barriers by a mean of 0.16 eV (12% of their mean size). Going from the one k-point to the mesh moved 1309 barriers of voids and vacancies by a mean of 0.05 eV (5% of their mean size), and a 3×3×3 mesh then moved 16 voids' barriers by a mean of 0.02 eV (1% of their mean size). VASP's r²SCAN, on the same structures, differed from 23 barriers by a mean of 0.005 eV (0.5% of their mean size). The test of a top's order left 13 voids' barriers unchanged, 12 of them in metallic glasses. Three more, in trial cells of nitrides, gave no comparison, as the repeat found a lower start. No larger cell was tried.", "the_host": {"cells": "3 periodic cells with no surface, chosen from four or five for a low energy and no strong Bragg peak, though so small a cell can be partly ordered or demixed. Learned potentials quenched them from the melt (NEP89, under 1 GPa, at about 40 and 100 K/ps), with springs to keep hot anions from pairing. The learned PET-MAD-S 1.6 annealed each briefly and kept whichever of 540 or more local disturbances, swaps of unlike atoms among them, lowered it, and r²SCAN relaxed it to about zero stress. Such a glass can still settle further, and a deposited film can be more porous, less pure or crystalline.", "atoms_in_a_cell": {"N": 28, "Ru": 40, "Ta": 40}, "in_r²SCAN_without_spin": {"density_g_cm3": 13.24, "one_cell's_rough_bulk_modulus_GPa": 230, "states_at_the_Fermi_level_per_eV_and_atom": 0.48, "mean_Bader_charges_e": {"N": -1.59, "Ru": -0.57, "Ta": 1.68}}}, "over_the_voids": {"solution_energy_eV": {"count": 6, "mean": {"PBEsol": -0.52, "RPBE": -0.15}, "r²SCAN's_range": [-1.14], "r²SCAN's_standard_error": 0.33, "methods'_agreement_beyond_0.05_eV": {"on_each_member's_sign": {"agree": 6, "disagree": 0}, "on_each_pair's_order": {"agree": 13, "disagree": 1, "too_close_to_tell": 1}}}, "barrier_eV": {"count": 6, "mean": {"r²SCAN": 1.35, "PBEsol": 1.37, "RPBE": 1.24}, "r²SCAN's_range": [0.71, 2.06], "r²SCAN's_standard_error": 0.22, "methods'_agreement_beyond_0.05_eV": {"on_each_member's_sign": {"agree": 6, "disagree": 0}, "on_each_pair's_order": {"agree": 13, "disagree": 1, "too_close_to_tell": 1}}}, "top_over_the_element_eV": {"count": 6, "mean": {"r²SCAN": 1.12, "PBEsol": 0.86, "RPBE": 1.08}, "r²SCAN's_range": [0.6], "r²SCAN's_standard_error": 0.17, "methods'_agreement_beyond_0.05_eV": {"on_each_member's_sign": {"agree": 6, "disagree": 0}, "on_each_pair's_order": {"agree": 10, "disagree": 4, "too_close_to_tell": 1}}}}, "voids": [{"cell": 1, "took_the_site_of_a_host_atom": "Ru", "solution_energy_eV": {"r²SCAN": -0.35, "PBEsol": -0.37, "RPBE": -0.18}, "barrier_eV": {"r²SCAN": 1.13, "RPBE": 1.21}, "top_over_the_element_eV": {"r²SCAN": 0.78, "PBEsol": 0.58, "RPBE": 1.03}, "end_over_start_eV": {"r²SCAN": -0.17, "PBEsol": -0.29, "RPBE": 0.02}, "log10_of_the_hop's_rate_per_s": {"100 °C": {"r²SCAN": -2.4, "PBEsol": 0.1, "RPBE": -3.5, "spread": 3.6}, "400 °C": {"r²SCAN": 4.7, "PBEsol": 6.1, "RPBE": 4.1, "spread": 2.0}}, "host_settled_in_another_run_by_eV": {"r²SCAN": 0.14}, "in_r²SCAN": {"start's_distance_from_the_void_Å": 3.6, "at_the_start": {"neighbours": {"Ru": {"count": 5, "shortest_Å": 2.38, "mean_Å": 2.51}, "Ta": {"count": 5, "shortest_Å": 2.61, "mean_Å": 2.81}}, "charge_e": -0.88, "volume_Å³": 15.4, "moment_μB": 0.0, "atoms_near": "Ru 2.22 0.72 0.48; Ru 0.87 -1.13 1.92; Ru 1.69 -1.65 -0.61; Ru 0.10 1.51 2.04; Ta -2.10 -0.27 1.52; Ta -1.36 2.10 -0.78; Ta -0.64 -2.68 0.30; Ru -2.37 -1.14 -0.93; Ta -0.45 -1.20 -2.65; N 0.39 0.66 -2.94; Ta 2.23 0.52 -2.12; N 0.55 3.20 -0.59; N 0.35 -2.85 -1.67; N -2.83 1.58 0.76"}, "host_atoms_displaced_over_1_Å_at_the_start": {"N": 2, "Ru": 1, "Ta": 1}, "rise_in_the_cell's_pressure_on_insertion_GPa": 2.45, "estimated_change_at_a_relaxed_volume_eV": {"solution_energy": -0.09, "barrier": 0.03}, "at_the_top": {"neighbours": {"Ru": {"count": 4, "shortest_Å": 2.24, "mean_Å": 2.34}, "Ta": {"count": 4, "shortest_Å": 2.46, "mean_Å": 2.94}}, "charge_e": -0.56, "volume_Å³": 14.8, "moment_μB": 0.0, "atoms_near": "Ru -0.07 -1.63 1.53; Ru 1.57 0.85 1.51; Ru 0.69 -2.01 -1.09; Ru -0.97 0.90 2.01; Ta 0.88 0.67 -2.19; N -0.27 2.40 -1.24; Ta -2.23 1.40 -1.40; N -1.03 0.39 -2.91; Ta -2.85 -0.76 1.01; Ta 1.76 2.65 -0.25; Ru 3.08 -0.65 -0.74; Ta -1.47 -3.18 -0.09; N -1.46 2.86 1.58"}, "moving_most_across_the_top": "the guest", "at_the_end": {"neighbours": {"Ru": {"count": 5, "shortest_Å": 2.32, "mean_Å": 2.48}, "Ta": {"count": 3, "shortest_Å": 2.53, "mean_Å": 2.58}}, "charge_e": -0.79, "volume_Å³": 15.2, "moment_μB": 0.0}, "jump_Å": 2.27, "neighbours_left_behind": 5, "other_atoms_that_moved_over_1_Å": ["Ru 2.4", "Ru 1.9", "Ru 1.2", "Ru 1.1"], "band": [[0.0, 0.0], [0.1, 0.29], [0.1, 0.44], [0.1, 0.62], [0.1, 0.71], [0.2, 0.58], [0.4, 0.71], [0.6, 0.82], [1.1], [2.0, 0.13], [2.3, -0.39]], "other_bands'_tops_eV": ["1.13", "1.35 (unfinished)", "1.44 (unfinished)", "1.68 (unfinished)", "1.68 (unfinished)"], "moved_with_spin": false, "rise_in_the_cell's_pressure_from_start_to_top_GPa": -0.38}}, {"cell": 1, "took_the_site_of_a_host_atom": "N", "solution_energy_eV": {"RPBE": 0.7}, "barrier_eV": {"PBEsol": 1.33, "RPBE": 0.82}, "top_over_the_element_eV": {"PBEsol": 1.56, "RPBE": 1.53}, "end_over_start_eV": {"PBEsol": 0.9, "RPBE": 0.41}, "log10_of_the_hop's_rate_per_s": {"100 °C": {"r²SCAN": 0.2, "PBEsol": -5.1, "RPBE": 1.8, "spread": 6.9}, "400 °C": {"r²SCAN": 6.1, "PBEsol": 3.2, "RPBE": 7.0, "spread": 3.8}}, "in_r²SCAN": {"start's_distance_from_the_void_Å": 1.7, "at_the_start": {"neighbours": {"Ru": {"count": 2, "shortest_Å": 2.34, "mean_Å": 2.37}, "Ta": {"count": 5, "shortest_Å": 2.4, "mean_Å": 2.61}}, "charge_e": -1.03, "volume_Å³": 16.3, "moment_μB": 0.0, "atoms_near": "Ru 1.72 0.62 -1.46; Ta -0.97 2.02 -0.84; Ru 1.63 1.16 1.32; Ta 0.47 -1.55 -1.96; Ta 1.68 -1.73 1.02; Ta -0.87 0.01 2.49; N 1.18 -0.40 2.46; N 0.25 -2.82 -0.09; Ta -2.69 -0.75 -0.64; N -2.58 -0.44 1.36; N -2.25 0.66 -2.07; Ru -2.65 1.68 0.99; N -1.72 -2.11 -2.15"}, "host_atoms_displaced_over_1_Å_at_the_start": {"N": 1}, "rise_in_the_cell's_pressure_on_insertion_GPa": 2.03, "estimated_change_at_a_relaxed_volume_eV": {"solution_energy": -0.07, "barrier": -0.17}, "at_the_top": {"neighbours": {"Ru": {"count": 3, "shortest_Å": 2.22, "mean_Å": 2.61}, "Ta": {"count": 3, "shortest_Å": 2.33, "mean_Å": 2.54}}, "charge_e": -0.78, "volume_Å³": 17.0, "moment_μB": 0.0, "atoms_near": "Ru 2.19 -0.15 -0.30; Ta -1.18 2.01 -0.07; Ta 0.53 -2.01 -1.27; Ru 1.46 0.75 2.11; N -2.35 0.28 -1.41; Ta -2.62 -1.12 0.03; N 0.59 -0.96 2.63; Ru 0.46 0.49 -2.87; N 0.23 -3.11 0.64; Ta 1.80 -2.19 1.69; N -2.58 -0.79 1.99; N -1.68 -2.53 -1.44; N 0.20 3.38 -0.40; Ta -1.10 -0.24 3.27; Ru -2.74 1.36 1.76; Ta 2.06 2.86 0.39"}, "moving_most_across_the_top": "the guest", "at_the_end": {"neighbours": {"Ru": {"count": 2, "shortest_Å": 2.19, "mean_Å": 2.22}, "Ta": {"count": 4, "shortest_Å": 2.39, "mean_Å": 2.62}}, "charge_e": -0.79, "volume_Å³": 16.3, "moment_μB": 0.0}, "jump_Å": 2.22, "neighbours_left_behind": 4, "other_atoms_that_moved_over_1_Å": [], "band": [[0.0, 0.0], [0.2, 0.23], [0.3, 0.55], [0.5, 0.79], [0.8, 0.97], [1.3, 0.78], [1.7, 0.69], [2.1, 0.66], [2.2, 0.58]], "other_bands'_tops_eV": ["1.05", "1.05", "1.45 (unfinished)", "1.51 (unfinished)", "1.58 (unfinished)"], "moved_with_spin": false, "rise_in_the_cell's_pressure_from_start_to_top_GPa": 1.56}}, {"cell": 2, "solution_energy_eV": {"r²SCAN": -0.65, "PBEsol": -1.1, "RPBE": -0.52}, "barrier_eV": {"RPBE": 1.66}, "top_over_the_element_eV": {"PBEsol": 0.64, "RPBE": 1.13}, "end_over_start_eV": {"PBEsol": 1.62, "RPBE": 1.53}, "log10_of_the_hop's_rate_per_s": {"100 °C": {"r²SCAN": -12.8, "PBEsol": -10.7, "RPBE": -9.5, "spread": 3.3}, "400 °C": {"r²SCAN": -1.1, "PBEsol": 0.1, "RPBE": 0.8, "spread": 1.9}}, "in_r²SCAN": {"start's_distance_from_the_void_Å": 1.6, "at_the_start": {"neighbours": {"Ta": {"count": 6, "shortest_Å": 2.47, "mean_Å": 2.73}}, "charge_e": -1.21, "volume_Å³": 22.2, "moment_μB": 0.0, "atoms_near": "Ta -1.31 0.75 1.96; Ta 0.83 0.45 -2.38; Ta -2.03 1.19 -1.20; Ta 0.53 2.59 0.20; N 0.63 -1.62 -2.19; N 0.46 -0.04 2.85; N -1.61 2.43 0.61; Ta 0.59 -2.02 2.11; N -2.88 0.10 0.89; Ta -1.41 -1.61 -2.21; N 1.47 2.30 -1.57; N 0.94 -3.07 0.40; N 2.82 -0.01 -2.07; N -1.38 -2.72 1.83; N 2.63 -1.60 1.83"}, "host_atoms_displaced_over_1_Å_at_the_start": {"N": 1}, "rise_in_the_cell's_pressure_on_insertion_GPa": 0.74, "estimated_change_at_a_relaxed_volume_eV": {"solution_energy": -0.01, "barrier": -0.06}, "at_the_top": {"neighbours": {"N": {"count": 1, "shortest_Å": 2.09, "mean_Å": 2.09}, "Ru": {"count": 2, "shortest_Å": 2.39, "mean_Å": 2.41}, "Ta": {"count": 4, "shortest_Å": 2.42, "mean_Å": 2.76}}, "charge_e": -0.47, "volume_Å³": 18.1, "moment_μB": 0.0}, "moving_most_across_the_top": "the guest", "at_the_end": {"neighbours": {"N": {"count": 1, "shortest_Å": 1.75, "mean_Å": 1.75}, "Ru": {"count": 2, "shortest_Å": 2.37, "mean_Å": 2.39}, "Ta": {"count": 3, "shortest_Å": 2.42, "mean_Å": 2.6}}, "charge_e": 0.06, "volume_Å³": 16.2, "moment_μB": 0.0}, "jump_Å": 2.85, "neighbours_left_behind": 6, "other_atoms_that_moved_over_1_Å": [], "band": [[0.0, 0.0], [0.6, 0.25], [1.3, 0.52], [1.9, 0.75], [2.4, 1.12], [2.7, 1.81], [2.9, 1.66]], "other_bands'_tops_eV": ["2.39 (unfinished)", "2.68 (unfinished)", "2.99 (unfinished)", "2.51 (unfinished)"], "moved_with_spin": false, "rise_in_the_cell's_pressure_from_start_to_top_GPa": 1.15}}, {"cell": 2, "took_the_site_of_a_host_atom": "N", "solution_energy_eV": {"r²SCAN": 0.73, "PBEsol": 0.29, "RPBE": 0.72}, "barrier_eV": {"r²SCAN": 0.71, "PBEsol": 0.71, "RPBE": 0.63}, "top_over_the_element_eV": {"r²SCAN": 1.44, "PBEsol": 1.0, "RPBE": 1.35}, "end_over_start_eV": {"r²SCAN": -0.68, "PBEsol": -0.71, "RPBE": -0.56}, "log10_of_the_hop's_rate_per_s": {"100 °C": {"r²SCAN": 3.3, "PBEsol": 3.3, "RPBE": 4.4, "spread": 1.1}, "400 °C": {"r²SCAN": 7.8, "PBEsol": 7.8, "RPBE": 8.4, "spread": 0.6}}, "in_r²SCAN": {"start's_distance_from_the_void_Å": 1.5, "at_the_start": {"neighbours": {"Ru": {"count": 1, "shortest_Å": 2.27, "mean_Å": 2.27}, "Ta": {"count": 5, "shortest_Å": 2.51, "mean_Å": 2.65}}, "charge_e": -1.12, "volume_Å³": 19.6, "moment_μB": 0.0, "atoms_near": "Ru 1.93 -1.17 -0.23; Ta -1.03 -0.51 -2.24; Ta -0.08 2.43 0.82; Ta 0.76 -0.50 2.50; Ta -0.39 -2.66 0.34; N -0.65 1.12 2.45; Ta 2.13 1.35 -1.23; N 0.56 2.75 -1.22; N -1.94 -2.25 -0.91; N 1.44 -2.29 1.61; N -1.62 1.42 -2.33; N 2.11 2.52 0.70; N -2.17 2.56 0.19; N -3.42 0.07 0.39; Ta -2.71 1.32 1.87"}, "host_atoms_displaced_over_1_Å_at_the_start": {"N": 1}, "rise_in_the_cell's_pressure_on_insertion_GPa": 1.92, "estimated_change_at_a_relaxed_volume_eV": {"solution_energy": -0.08, "barrier": 0.0}, "at_the_top": {"neighbours": {"Ru": {"count": 1, "shortest_Å": 2.18, "mean_Å": 2.18}, "Ta": {"count": 4, "shortest_Å": 2.33, "mean_Å": 2.57}}, "charge_e": -0.92, "volume_Å³": 19.4, "moment_μB": 0.0, "atoms_near": "Ru 0.53 -2.02 -0.62; Ta -1.44 1.80 0.37; Ta 1.16 0.52 -2.03; Ta -0.46 -1.26 2.13; N -1.97 0.25 1.91; N -0.39 2.12 -1.82; N 1.43 -0.71 2.36; Ta -1.42 -1.20 -2.39; N 0.19 -3.07 1.27; N 3.07 0.64 -1.59"}, "moving_most_across_the_top": "the guest", "at_the_end": {"neighbours": {"Ru": {"count": 1, "shortest_Å": 2.48, "mean_Å": 2.48}, "Ta": {"count": 5, "shortest_Å": 2.51, "mean_Å": 2.68}}, "charge_e": -1.05, "volume_Å³": 18.7, "moment_μB": 0.0}, "jump_Å": 2.68, "neighbours_left_behind": 2, "other_atoms_that_moved_over_1_Å": ["N 1.9"], "band": [[0.0, 0.0], [0.1, 0.01], [0.2, 0.2], [0.2, 0.55], [0.2, 0.34], [0.1, -0.02], [0.2, 0.18], [0.8, 0.48], [1.5], [2.2, 0.16], [2.7, -0.59]], "band's_warnings": ["neb_end_point"], "other_bands'_tops_eV": ["0.87", "0.88", "1.19", "1.16 (unfinished)", "3.00 (unfinished)"], "moved_with_spin": false, "rise_in_the_cell's_pressure_from_start_to_top_GPa": 0.04}}, {"cell": 3, "solution_energy_eV": {"r²SCAN": -0.73, "PBEsol": -0.74, "RPBE": -0.6}, "barrier_eV": {"r²SCAN": 1.34, "PBEsol": 1.46, "RPBE": 1.26}, "top_over_the_element_eV": {"r²SCAN": 0.6, "PBEsol": 0.73, "RPBE": 0.66}, "end_over_start_eV": {"r²SCAN": 0.18, "PBEsol": 0.03, "RPBE": 0.21}, "log10_of_the_hop's_rate_per_s": {"100 °C": {"r²SCAN": -5.2, "PBEsol": -6.9, "RPBE": -4.1, "spread": 2.8}, "400 °C": {"r²SCAN": 3.1, "PBEsol": 2.2, "RPBE": 3.7, "spread": 1.5}}, "in_r²SCAN": {"start's_distance_from_the_void_Å": 3.7, "at_the_start": {"neighbours": {"Ru": {"count": 3, "shortest_Å": 2.26, "mean_Å": 2.3}, "Ta": {"count": 3, "shortest_Å": 2.48, "mean_Å": 2.53}}, "charge_e": -0.63, "volume_Å³": 14.7, "moment_μB": 0.0}, "host_atoms_displaced_over_1_Å_at_the_start": {"Ru": 1}, "rise_in_the_cell's_pressure_on_insertion_GPa": 2.85, "estimated_change_at_a_relaxed_volume_eV": {"solution_energy": -0.16, "barrier": -0.06}, "at_the_top": {"neighbours": {"Ru": {"count": 4, "shortest_Å": 2.15, "mean_Å": 2.24}, "Ta": {"count": 2, "shortest_Å": 2.35, "mean_Å": 2.37}}, "charge_e": -0.52, "volume_Å³": 12.8, "moment_μB": 0.0, "atoms_near": "Ru 2.12 0.02 0.33; Ru -2.16 -0.05 -0.14; Ru -0.21 2.21 0.61; Ru 0.55 -2.19 -0.65; Ta -0.27 1.07 -2.08; Ta -0.18 -1.49 1.85; N -0.17 0.24 3.17; N -2.26 1.56 -1.64; Ta -1.91 1.05 2.58; Ru -1.19 -1.76 -2.65; Ru 2.50 1.05 -2.20; N 0.92 -2.05 -2.75"}, "moving_most_across_the_top": "the guest", "at_the_end": {"neighbours": {"Ru": {"count": 4, "shortest_Å": 2.22, "mean_Å": 2.28}, "Ta": {"count": 3, "shortest_Å": 2.42, "mean_Å": 2.54}}, "charge_e": -0.67, "volume_Å³": 12.8, "moment_μB": 0.0}, "jump_Å": 2.23, "neighbours_left_behind": 2, "other_atoms_that_moved_over_1_Å": ["Ru 1.5", "Ru 1.3"], "band": [[0.0, 0.0], [0.2, 0.14], [0.6, 0.77], [1.1, 1.3], [1.6, 1.05], [2.0, 0.47], [2.1, 0.16], [2.2, 0.16], [2.2, 0.32]], "band's_warnings": ["neb_end_point"], "other_bands'_tops_eV": ["1.30", "1.49 (unfinished)", "1.49 (unfinished)", "1.73 (unfinished)", "2.11 (unfinished)"], "moved_with_spin": false, "rise_in_the_cell's_pressure_from_start_to_top_GPa": 0.48}}, {"cell": 3, "solution_energy_eV": {"r²SCAN": -1.14, "PBEsol": -1.42, "RPBE": -1.04}, "barrier_eV": {"r²SCAN": 2.06, "PBEsol": 2.05, "RPBE": 1.85}, "top_over_the_element_eV": {"r²SCAN": 0.93, "PBEsol": 0.64, "RPBE": 0.81}, "end_over_start_eV": {"r²SCAN": 0.34, "PBEsol": 0.51, "RPBE": 0.4}, "log10_of_the_hop's_rate_per_s": {"100 °C": {"r²SCAN": -15.0, "PBEsol": -14.9, "RPBE": -12.1, "spread": 2.9}, "400 °C": {"r²SCAN": -2.3, "PBEsol": -2.2, "RPBE": -0.7, "spread": 1.6}}, "in_r²SCAN": {"start's_distance_from_the_void_Å": 0.6, "at_the_start": {"neighbours": {"Ru": {"count": 2, "shortest_Å": 2.3, "mean_Å": 2.3}, "Ta": {"count": 6, "shortest_Å": 2.46, "mean_Å": 2.66}}, "charge_e": -1.16, "volume_Å³": 15.2, "moment_μB": 0.0, "atoms_near": "Ru 0.38 1.68 -1.53; Ru 0.15 -2.28 0.29; Ta -0.74 1.72 1.60; Ta 1.52 -0.20 1.96; Ta -0.90 -0.73 -2.22; Ta 2.28 -0.63 -1.08; Ta -2.34 -1.42 0.41; N -2.58 0.54 1.31; N 2.85 0.64 0.42; N -2.66 -0.26 -1.33; N -0.29 0.16 3.05; Ta -2.57 1.66 -0.54; Ta 2.11 2.59 0.49; Ru -0.66 -1.96 2.86"}, "host_atoms_displaced_over_1_Å_at_the_start": {"N": 1}, "rise_in_the_cell's_pressure_on_insertion_GPa": 1.94, "estimated_change_at_a_relaxed_volume_eV": {"solution_energy": -0.07, "barrier": -0.11}, "at_the_top": {"neighbours": {"Ru": {"count": 2, "shortest_Å": 2.24, "mean_Å": 2.32}, "Ta": {"count": 4, "shortest_Å": 2.53, "mean_Å": 2.7}}, "charge_e": -0.8, "volume_Å³": 16.3, "moment_μB": 0.0, "atoms_near": "Ru -0.88 -1.85 -0.92; Ru -1.42 -1.09 1.60; Ta 0.75 1.28 2.05; Ta 1.47 0.14 -2.07; N 2.10 1.54 -0.71; Ta -1.56 2.16 0.59; N -1.33 0.84 2.28; Ta 1.90 -2.29 -0.32; Ru 1.56 -1.42 2.21; Ru -0.48 2.26 -2.38; Ru 3.15 0.68 0.80; Ta -1.60 0.01 -2.91; Ta -3.22 -0.79 -0.53"}, "moving_most_across_the_top": "the guest", "at_the_end": {"neighbours": {"Ru": {"count": 4, "shortest_Å": 2.18, "mean_Å": 2.32}, "Ta": {"count": 4, "shortest_Å": 2.59, "mean_Å": 2.8}}, "charge_e": -0.56, "volume_Å³": 13.9, "moment_μB": 0.0}, "jump_Å": 3.92, "neighbours_left_behind": 6, "other_atoms_that_moved_over_1_Å": [], "band": [[0.0, 0.0], [0.1, 0.44], [0.4, 0.89], [1.5, 1.94], [2.4, 1.31], [2.5, 1.02], [3.1, 1.28], [3.7, 1.27], [4.0, 0.71], [3.9, 0.57], [3.9, 0.25]], "other_bands'_tops_eV": ["1.94", "2.03", "2.51", "2.40 (unfinished)", "2.51 (unfinished)"], "moved_with_spin": false, "rise_in_the_cell's_pressure_from_start_to_top_GPa": 1.09}}], "run_times": ["a search for paths on the learned potential PET-MAD-S 1.6 (109 atoms): 5,748 s on 16 vCPUs (Intel Xeon).", "r²SCAN relaxations and elastic bands in our DFT code, for a guest in a void, 17 runs (109 atoms): 40 to 146 s each on one H100.", "searches for saddles and their ends with a learned potential, and not DFT, 7 runs (109 atoms): 37 to 155 s each on one shared H100.", "a search for paths on the learned potential PET-MAD-S 1.6, 4 runs (109 atoms): 1,325 to 1,829 s each on 4 vCPUs (AMD EPYC, Intel Xeon).", "searches for lower electronic states, and single points in r²SCAN, PBEsol and RPBE, in our DFT code, 7 runs (108 to 109 atoms): 48 to 155 s each on one H100.", "r²SCAN relaxation of an element's crystal in our DFT code (4 atoms): 27 s on 8 vCPUs (AMD EPYC).", "PBEsol relaxation of an element's crystal in our DFT code (4 atoms): 21 s on 8 vCPUs (AMD EPYC).", "RPBE relaxation of an element's crystal in our DFT code (4 atoms): 36 s on 8 vCPUs (AMD EPYC).", "searches for lower electronic states, and single points in r²SCAN, PBEsol and RPBE, in our DFT code, 2 runs (108 atoms): 45 to 55 s each on one H200."]}